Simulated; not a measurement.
{"formula": "YRu2Al2B", "space_group": "P4/mmm", "property": "plasma frequency and Fermi velocity", "method": {"name": "r²SCAN", "program": "The DFT code and BoltzTraP2 26.3.1", "known_error": "In our tests on 28 metals, its plasma frequencies missed the measured ones by 13% in the median and were mostly too high, most of all in the magnets Fe and FeSn, at 1.7 and 2.6 times the measured."}, "notes": ["BoltzTraP2 interpolated the bands from 205 irreducible k-points. The sums over the Fermi surface are at 300 K, without spin–orbit coupling. The plasma frequency is Drude's, unscreened. All electrons are taken to have one mean free path λ, which isn't calculated. Correlations that make electrons heavier are left out."], "values": {"plasma_frequency_eV": 3.86, "rms_fermi_velocity_1e5_m_per_s": 4.69, "resistivity_times_mean_free_path_1e-16_ohm_m2": 16.5, "lowest_plasma_frequency_eV": 3.66, "highest_plasma_frequency_eV": 4.22, "resistivity_times_mean_free_path_along_best_axis_1e-16_ohm_m2": 15.2, "resistivity_times_mean_free_path_along_worst_axis_1e-16_ohm_m2": 17.3}, "structure": {"cell": {"a": 4.175, "c": 5.44}, "sites": [["Y", "1a", 0, 0, 0], ["Ru", "2e", 0, 0.5, 0.5], ["Al", "2h", 0.5, 0.5, 0.2403], ["B", "1b", 0, 0, 0.5]], "relaxed_in": "r²SCAN", "starting_structure": "a calculated one, made by putting other elements into a structure from the Materials Project or the Crystallography Open Database and relaxing it with the learned potential PET-OMat"}, "ground_state": {"method": "r²SCAN", "program": "dft", "energy_above_hull_meV_per_atom": 3, "magnetic_order": "none"}, "notes_on_the_results": {"notes": ["The plasma frequency is 3.66 eV in the ab plane and 4.22 along c, with a root mean square of 3.86. On their own k-mesh, these sums have 0.41 states per eV and atom at the Fermi level.", "The resistivity times λ is 17.3 × 10⁻¹⁶ Ω m² in the ab plane and 15.2 along c, with a harmonic mean of 16.5."]}, "run_times": {"this_property": ["r²SCAN single point with band energies, 3 runs (6 atoms, 490 k-points): from 10 s (bands at 90 k-points) to 14 s (bands at 320 k-points) on 4 vCPUs (AMD EPYC), summing to 35 s.", "BoltzTraP2, band interpolation and Boltzmann transport, 2 runs (6 atoms, 3 bands): 4 s (90 irreducible k-points) and 4 s (205 irreducible k-points) on 4 vCPUs (Intel Xeon).", "Together these used 2.9 vCPU-minutes."]}}